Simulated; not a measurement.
{"formula": "BiCuW2O8", "space_group": "P-1", "property": "point defect", "of": {"defect": "N on O's site", "site": ["O", "2i", 0.4608, 0.2968, 0.5227]}, "method": {"name": "DD-RSH-CAM supercell at one k-point, with the atoms held where r²SCAN left them after a search in PBEsol, and corrected for its size", "program": "VASP 6.6.1, with our DFT code for the band gap and the permittivities, and pydefect 0.10.1 for the correction", "known_error": "Four deep acceptors' levels were 0.4 to 1.2 eV deeper than measured."}, "notes": ["Only the nearest neighbours are listed, so longer bonds may be left out.", "The remaining notes are on the crystal's structure and ground state.", "A measured crystal that otherwise matches it is reported with a distortion to a lower symmetry, which the calculated one lacks.", "r²SCAN binds monovalent Cu in oxides too weakly against divalent Cu and the metal, by about 0.1 eV for each Cu atom in our test against measurement. So it makes Cu₂O unstable against CuO and Cu, though the real one is stable.", "r²SCAN puts Cu's and Ag's filled d levels too high, so such a compound's gap is typically 0.8 to 1.5 eV too narrow, and can close.", "With spin–orbit coupling a gap in r²SCAN is usually too narrow, so it needn't be nearer the real one than the gap without."], "caution": "Some of these results are doubtful; see the notes after them.", "values": {"host_band_gap_eV": 3.22, "stable_charges": [0, -1], "further_charges_may_be_stable": true, "transition_levels": [{"charges": "0/-1", "above_valence_band_eV": 2.25, "below_conduction_band_eV": 0.97}]}, "structure": {"cell": {"a": 5.01, "b": 6.052, "c": 6.161, "alpha": 109.45, "beta": 92.08, "gamma": 112.49}, "sites": [["Bi", "1a", 0, 0, 0], ["Cu", "1f", 0.5, 0, 0.5], ["W", "2i", 0.2443, 0.4767, 0.6667], ["O", "2i", 0.003, 0.254, 0.7759], ["O", "2i", 0.032, 0.6899, 0.6623], ["O", "2i", 0.4608, 0.2968, 0.5227], ["O", "2i", 0.4965, 0.7255, 0.9244]], "relaxed_in": "r²SCAN", "starting_structure": "a measured one from the Crystallography Open Database"}, "ground_state": {"method": "r²SCAN", "program": "our DFT code", "energy_above_hull_meV_per_atom": 28, "magnetic_order": "none"}, "notes_on_the_results": {"notes": ["Charges from +1 to −1 were calculated, in a supercell of 60 atoms whose images lie 9.5 Å apart. There, at one mean-value k-point, away from Γ, VASP relaxed ten defect structures with PBEsol, and then, with r²SCAN, the best at each charge that the defect held. A relaxation stops, often at its first step in the second functional, once it is predicted to gain under 4 meV more in the first or 8 meV in the second, and that gain is counted. One that runs out of steps may have up to 50 meV left. The size correction (after Kumagai and Oba) uses a static permittivity of 20 to 78 by axis. Of three sites it is on the one that is lowest at a charge of −1, by 0.17 and 0.28 eV in PBEsol. Its other charges were started only there, and on another site its levels may differ. Of the eight sites that O has, only three were calculated.", "VASP then ran DD-RSH-CAM on two of the defect's structures and on the perfect cell, with the atoms held. Those are the states that were stable in r²SCAN or might become so, and the hybrid hasn't tested any other charge. The valence-band top is the perfect cell's highest level, moved by r²SCAN's step from its k-point to the true top, and the gap of 3.2 eV is DD-RSH-CAM's by our DFT code. These values leave out spin–orbit coupling, which narrows the ground state's gap by 0.41 eV. DD-RSH-CAM's share of exact exchange falls from 100% at short range to 17% at long range, which is the inverse of the crystal's electronic permittivity, and is half way between at 0.4 Å. Where a band edge is made of d levels whose shell isn't full, DD-RSH-CAM's gap can be far too wide: by 1 to 3 eV in the monoxides from MnO to NiO (Liu et al., 2020, J. Phys.: Condens. Matter 32, 015502). In our tests it is 0.7 eV too wide in TiO₂, whose shell is empty, and in LiCoO₂, whose cobalt has no moment, it is 6.5 eV where HSE06 gives 4.2. In our tests DD-RSH-CAM gives Cu₂O its measured gap, but makes those of CuCl, CuBr and CuI 0.5 to 0.8 eV too wide.", "As the Fermi level rises through the gap, the defect's charge goes from 0 to −1. (0/−1) lies 2.25 eV above the valence-band top and 0.97 eV below the conduction-band bottom. No positive state was found to be stable in the gap (but no starting structure put a second hole into the first one's distortion).", "Counting from the valence-band top, the study from r²SCAN's energies, in HSE06's gap of 2.3 eV, has (0/−1) at 0.57 eV. That puts (0/−1) 1.78 eV below HSE06's conduction-band bottom. That study's energy at a charge of 0 isn't plain r²SCAN's, whose self-interaction tends to spread a carrier. The trapped hole's energy is taken from its orbital, as calculated in the same structure without that carrier.", "At a charge of −1, it has 1 Cu at 1.81 Å and 2 W at 1.81 to 2.16 Å, where O had 1 Cu at 1.84 Å and 2 W at 1.87 to 2.25 Å. At a charge of 0, with one unpaired electron and 86% of the atoms' spin on one Cu, it has 1 Cu at 1.82 Å and 2 W at 1.82 to 2.13 Å, where O had 1 Cu at 1.84 Å and 2 W at 1.87 to 2.25 Å.", "At a charge of 0, DD-RSH-CAM leaves a force of 1.7 eV/Å, net of any in the perfect cell, on an atom, so that state might gain up to some tenths of an eV by relaxing. With self-interaction taken out, the study in r²SCAN traps a hole 0.57 eV from the valence-band top, at a charge of 0. Methods can differ by half an eV or more on such a carrier, even on one structure.", "The remaining notes are on the crystal's structure and ground state.", "The crystal's relaxation began in space group P1 with 12 atoms in the primitive cell, and ended within 0.03 Å of the higher symmetry of space group P-1."]}, "run_times": {"this_property": ["Our DFT code, r²SCAN DFPT permittivity and Born charges with their ground state (12 atoms, 150 k-points, further k-points of its own for the field's response): 38 s on 16 vCPUs (AMD EPYC).", "Our DFT code, RPA@r²SCAN dielectric matrix at one q-point with its ground state (12 atoms, 4 k-points, 667 empty bands, 150 eV screening cutoff): 22 s on 16 vCPUs (AMD EPYC).", "Our DFT code, DD-RSH-CAM single point (12 atoms, 120 k-points): 4.9 min on 16 vCPUs (AMD EPYC).", "Our DFT code, DD-RSH-CAM's screened stand-in single point with band energies (12 atoms, 120 k-points, bands at 5 k-points): 5.7 min on 16 vCPUs (AMD EPYC).", "Our DFT code, r²SCAN single point (12 atoms, 64 k-points): 11 s on 4 vCPUs (AMD EPYC).", "Our DFT code, r²SCAN single point (12 atoms, 240 k-points): 10 s on 16 vCPUs (AMD EPYC).", "Our DFT code, HSE06 single point with band energies (12 atoms, 120 k-points, bands at 5 k-points): 4.8 min on 16 vCPUs (AMD EPYC).", "Our DFT code, r²SCAN single point with band energies (12 atoms, 120 k-points, bands at 4 k-points): 25 s on 4 vCPUs (AMD EPYC).", "Our DFT code, r²SCAN DFPT Γ-point phonons, permittivity and Born charges with their ground state (12 atoms, 150 k-points, further k-points of its own for the field's response): 81 s on 16 vCPUs (AMD EPYC).", "pydefect, finite-size charge corrections, 14 runs: 2 to 4 s each on 4 vCPUs, summing to 39 s.", "Its runs, timed or not, include those on the perfect crystal, and the semilocal search for the defect's structures."]}}